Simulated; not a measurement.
{"formula": "Y2Ni7", "space_group": "R-3m", "property": "magnetic moments under pressure", "method": {"name": "r²SCAN, from cells of slightly less and more volume with the shape and atoms relaxed, at 0 K", "program": "dft", "known_error": "In our tests of r²SCAN on three strongly magnetic metals, the net moment's fall with pressure was within 12% of the measured one in two of them, but three times too small in YFe₂, and in 29 crystals whose d ln m/d ln V was 1 or more, another meta-GGA found no magnetic order in half, and typically differed by a factor of two in the rest."}, "caution": "The crystal's structure or ground state is in some doubt; see the notes after the results.", "values": {"log_moment_slope_with_log_volume": 2.22, "hydrostatic_bulk_modulus_GPa": 150}, "structure": {"cell": {"a": 4.898, "c": 35.906}, "sites": [["Y", "6c", 0, 0, 0.3531], ["Y", "6c", 0, 0, 0.4495], ["Ni", "3a", 0, 0, 0], ["Ni", "6c", 0, 0, 0.1119], ["Ni", "6c", 0, 0, 0.2217], ["Ni", "9d", 0.5, 0, 0.5], ["Ni", "18h", 0.1664, 0.8336, 0.7241]], "relaxed_in": "r²SCAN", "starting_structure": "a calculated one from the Materials Project"}, "ground_state": {"method": "r²SCAN", "program": "dft", "energy_above_hull_meV_per_atom": 0, "magnetic_order": "ferromagnetic", "kind_of_order_is_decided_in_this_method": false}, "notes_on_the_results": {"notes": ["With 2% less and more volume (steps of 0.02 in ln V), and the shape and atoms relaxed, in the same magnetic order, the pressure changes by +3.13 and −2.85 GPa, which is a bulk modulus of 150 GPa. Each 1% of volume changes a by 0.34% and c by 0.32%.", "The integral of the spin density's size, which is 0.32 μB per atom, changes by −4.22% when squeezed and by +4.66% when stretched, so d ln m/d ln V is 2.22. The net moment changes by −0.060 and +0.068 μB per formula unit.", "The remaining notes are on the crystal's structure and ground state.", "The magnetic order is undecided, since the lowest states are too close to rank with confidence. DFT often gives a metal weak moments that the real one lacks, so this one's may not be real."]}, "run_times": {"this_property": ["r²SCAN relaxation in a fixed cell, 5 runs (18 atoms, 432 k-points, spin-polarised): from 33 s (1 step) to 66 s (4 steps) on 16 vCPUs (AMD EPYC), summing to 4.2 min."]}}